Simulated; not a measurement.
{"formula": "C2H3AgN6O2", "space_group": "P2_1/c", "property": "band gap under pressure", "method": {"name": "r²SCAN+rVV10, from cells of slightly less and more volume with the shape and atoms relaxed, at 0 K", "program": "dft", "known_error": "In our tests of r²SCAN on nine mostly stiff crystals without moments, the gap's dE/d ln V was on average 1.0 eV from the measured one and its dE/dP 7 meV per GPa, though a soft crystal's error per GPa can be many times that."}, "notes": ["Its molecules, chains or layers are only weakly bound to one another, so the modulus, and any slope per GPa, is rough.", "The remaining notes are on the crystal's structure and ground state.", "r²SCAN+rVV10 puts Cu's and Ag's filled d levels too high, so such a compound's gap is typically 0.6 to 1.1 eV too narrow, and can close."], "values": {"gap_slope_with_pressure_meV_per_GPa": -110, "gap_slope_with_log_volume_eV": 2.88, "least_direct_gap_slope_with_log_volume_eV": 2.62, "hydrostatic_bulk_modulus_GPa": 26.1}, "structure": {"cell": {"a": 10.647, "b": 8.397, "c": 6.208, "beta": 102.26}, "sites": [["Ag", "4e", 0.0357, 0.0558, 0.2248], ["C", "4e", 0.2555, 0.5065, 0.237], ["C", "4e", 0.483, 0.088, 0.7548], ["O", "4e", 0.0952, 0.737, 0.0712], ["O", "4e", 0.2358, 0.5891, 0.7356], ["N", "4e", 0.1437, 0.0701, 0.7264], ["N", "4e", 0.1731, 0.2271, 0.7401], ["N", "4e", 0.2045, 0.7304, 0.686], ["N", "4e", 0.2942, 0.2502, 0.7546], ["N", "4e", 0.2921, 0.6607, 0.2575], ["N", "4e", 0.3476, 0.1064, 0.7533], ["H", "4e", 0.4592, 0.65, 0.6044], ["H", "4e", 0.5058, 0.5382, 0.2641], ["H", "4e", 0.5035, 0.1373, 0.604]], "relaxed_in": "r²SCAN+rVV10", "starting_structure": "a measured one from the Crystallography Open Database"}, "ground_state": {"method": "r²SCAN+rVV10", "program": "dft", "energy_above_hull_meV_per_atom": 533, "band_gap_eV": 2.53, "magnetic_order": "none"}, "notes_on_the_results": {"notes": ["With 2% less and more volume (steps of 0.02 in ln V), and the shape and atoms relaxed, the pressure changes by +0.57 and −0.48 GPa, which is a bulk modulus of 26.1 GPa. Each 1% of volume changes a by 0.19%, b by 0.17% and c by 0.70%, and the angles too.", "The r²SCAN+rVV10 gap changes by −59 meV when squeezed and by +56 meV when stretched, so dE/d ln V is 2.88 eV and dE/dP is −110.2 meV per GPa.", "The least direct gap changes by −53 meV when squeezed and by +52 meV when stretched, so its dE/d ln V is 2.62 eV and its dE/dP is −100.3 meV per GPa."]}, "run_times": {"this_property": ["r²SCAN+rVV10 relaxation in a fixed cell, 9 runs (56 atoms, 72 k-points): from 25 s (1 step) to 2.3 min (11 steps) on 16 vCPUs, summing to 9.8 min.", "r²SCAN+rVV10 single point with band energies, 3 runs (56 atoms, 24 k-points): from 34 s (bands at 48 k-points) to 52 s (bands at 49 k-points) on 16 vCPUs (Intel Xeon), summing to 2.2 min.", "Together these used 3.2 vCPU-hours."]}}